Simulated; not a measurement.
{"formula": "NaNbCl6", "space_group": "P2_1/c", "property": "vacancy", "of": {"defect": "Nb vacancy", "charge": 0}, "method": {"name": "r²SCAN+rVV10 supercell, relaxed in a fixed cell", "program": "dft", "known_error": "In 25 pure metals the vacancy's energy was 0.3 eV from the measured one on average and up to 1.1 eV off, and five vacancies other than O's in compounds with a gap were 0.2 to 1.1 eV too low; no alloy or metallic compound was checked, and of magnetic compounds only two oxides, whose O vacancies were 0.3 and 0.9 eV too high."}, "notes": ["It is in a supercell of 128 atoms that repeats every 13.6 Å.", "In the compound the chemical potential of Nb is at most its element's, and wherever it is lower, the vacancy costs less by as much.", "Only the neutral defect was calculated, though in a crystal with a gap a charged one may cost less.", "The remaining notes are on the crystal's structure and ground state.", "The gap of a halide in r²SCAN+rVV10 is typically 25 to 35% too narrow, by our tests."], "values": {"formation_energy_with_its_atom_put_in_its_element_eV": 10.2, "the_same_with_no_atom_moved_eV": 14.13, "element_as": "bcc Nb (space group Im-3m)", "change_of_net_moment_muB": 1.0}, "structure": {"cell": {"a": 6.308, "b": 6.79, "c": 18.73, "beta": 91.15}, "sites": [["Na", "4e", 0.2033, 0.1878, 0.2527], ["Nb", "4e", 0.2592, 0.7145, 0.6129], ["Cl", "4e", 0.0506, 0.0345, 0.8461], ["Cl", "4e", 0.0816, 0.0097, 0.654], ["Cl", "4e", 0.1056, 0.7472, 0.0028], ["Cl", "4e", 0.3835, 0.6826, 0.7391], ["Cl", "4e", 0.4146, 0.0852, 0.0889], ["Cl", "4e", 0.4409, 0.1052, 0.4107]], "relaxed_in": "r²SCAN+rVV10", "starting_structure": "a measured one from the Crystallography Open Database"}, "ground_state": {"method": "r²SCAN+rVV10", "program": "dft", "energy_above_hull_meV_per_atom": 0, "magnetic_order": "none"}, "notes_on_the_results": {"notes": ["Relaxing moves the nearest atoms: 6 Cl by between 0.67 Å inwards and 0.81 Å outwards. That counts only the distance from the site, and the whole move is up to 2.60 Å. The distances that shorten by 0.4 Å or more, to under 3.6 Å, are 2 Cl–Cl from 3.35 to 2.01 Å, 1 Cl–Cl from 3.31 to 2.62 Å, 1 Cl–Cl from 3.30 to 2.79 Å, 1 Cl–Cl from 3.95 to 3.05 Å, 1 Cl–Cl from 3.65 to 3.23 Å, 1 Cl–Cl from 3.85 to 3.34 Å and 3 more, which may include new bonds.", "The crystal's gap in r²SCAN+rVV10 is 2.54 eV, and the vacancy leaves 7.0 electrons in it, about 0.5 eV above the valence band, and 1.0 empty states in it, about 2.0 eV above the valence band. Further filled levels lie up to about 0.3 eV above the valence band.", "A learned potential (PET-OMat) gave DFT its first guess. It also pushed the atoms around this vacancy to look for other minima, and the lowest that it reached in that way led DFT to a higher form. Ten further starting structures for DFT had a new bond or two between the vacancy's anions, or one anion moved into the empty site. One of the first kind gave the lowest form, though those anions moved apart again. Also relaxed: the same site from a starting structure with bonded anions, 0.10 eV higher (its largest move is Cl's 1.00 Å, its shortest new contact is Cl–Cl at 1.99 Å and its highest filled level lies about 0.7 eV above the valence band); the same site from a starting structure with bonded anions, 0.15 eV higher (its largest move is Cl's 0.98 Å, its shortest new contact is Cl–Cl at 1.99 Å and its highest filled level lies about 0.5 eV above the valence band); the same site from a pushed guess, 0.25 eV higher (its largest move is Cl's 2.98 Å, its shortest new contact is Cl–Cl at 2.11 Å and its highest filled level lies about 0.5 eV above the valence band); the same site from a starting structure with bonded anions, 0.49 eV higher; the same site from a starting structure with an anion in the empty site, 0.72 eV higher; the same site from the undistorted crystal, 0.91 eV higher; the same site from a starting structure with an anion in the empty site, 0.95 eV higher; the same site from a starting structure with an anion in the empty site, 1.16 eV higher."]}, "run_times": {"this_property": ["The learned potential PET-OMat, relaxations of a supercell with a vacancy (127 atoms, 1 defect position): 3.1 min on 16 vCPUs (AMD EPYC).", "r²SCAN+rVV10 relaxation in a fixed cell, 25 runs (3 k-points): from 67 s (128 atoms, 6 steps) to 6.4 min (127 atoms, 32 steps) on 16 vCPUs, summing to 74 min.", "r²SCAN+rVV10 single point, 29 runs: from 9 s (32 atoms, 36 k-points) to 3.6 min (127 atoms, 9 k-points, spin-polarised) on 16 vCPUs, summing to 43 min.", "r²SCAN+rVV10 single point (32 atoms, 12 k-points): 14 s on 4 vCPUs (AMD EPYC).", "Together these used 32 vCPU-hours.", "Its runs, timed or not, include those on the perfect crystal, but not any shared ones behind its element's energy."]}}